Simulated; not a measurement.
{"formula": "ScCr6Ge6", "space_group": "Amm2", "property": "surface energy and work function", "of": {"face": "(1 0 0)", "termination": "half a plane of Ge, with Ge at 1.30 Å beneath it as cut"}, "method": {"name": "r²SCAN on a slab", "program": "dft", "known_error": "In our r²SCAN tests on four faces of Fe and Ni, work functions were 0.25 to 1.0 eV too low, and Fe's mean surface energy matched measurement; other magnets' are untested."}, "notes": ["The slab was started in the crystal's magnetic order, and no other was tried at the face.", "The surface stress is rough: in our test on one face of a metal, it went from 0.8 to 1.9 N/m with the mesh and the thickness.", "The moments are sizes, for each element's outermost atoms, however deep those lie. Each is within a sphere whose radius is about 0.4 of its atom's shortest bond, so a change in that bond at the face changes the value by that alone.", "The cut leaves half of one plane on each side, and a face that ends in a whole plane can have very different values.", "The cut breaks 25.0 Cr–Ge (2.56 to 2.58 Å) and 4.2 Ge–Ge (2.61 Å) bonds per nm², for the two new faces together.", "The slab is bare and stoichiometric. A learned potential (PET-OMat) chose its cut and starting positions, from which r²SCAN relaxed it. A reconstruction may have been missed, and no other thickness was tried.", "The remaining notes are on the crystal's structure and ground state.", "r²SCAN can give a metal moments that are too large, or that the real one lacks, and can choose the wrong order.", "r²SCAN's large moments on Cr made several metals' volumes over 5% too large in our tests."], "caution": "The crystal's structure or ground state is in some doubt; see the notes after the results.", "values": {"surface_energy_J_per_m2": 1.39, "work_function_eV": 4.84, "tensile_surface_stress_averaged_over_directions_N_per_m": 0.7, "outer_atoms_move_out_from_slab_middle_A": {"Ge": {"least": 0.12, "greatest": 0.22}}, "moment_within_spheres_of_topmost_atoms_μB": {"Cr": {"least": 2.79, "greatest": 3.17}}, "their_moment_within_spheres_in_the_crystal_μB": {"Cr": 2.62}}, "structure": {"cell": {"a": 8.241, "b": 9.246, "c": 5.19}, "sites": [["Sc", "2a", 0, 0, 0], ["Cr", "4c", 0.2519, 0, 0.4785], ["Cr", "8f", 0.2491, 0.2433, 0.2612], ["Ge", "4c", 0.3419, 0, 0.9791], ["Ge", "4d", 0, 0.1608, 0.5095], ["Ge", "4e", 0.5, 0.1647, 0.5141]], "relaxed_in": "r²SCAN", "starting_structure": "a calculated one from the Materials Project", "slab": {"atoms": 52, "thickness_A": 16.5, "surface_cell": {"a": 5.19, "b": 9.25, "gamma": 90.0}}}, "ground_state": {"method": "r²SCAN", "program": "dft", "energy_above_hull_meV_per_atom": 0, "magnetic_order": "antiferromagnetic"}, "notes_on_the_results": {"notes": ["Another cut of this face gives 1.34 J/m², as the mean of its two sides.", "The remaining notes are on the crystal's structure and ground state.", "The crystal's relaxation began in space group P6/mmm with 13 atoms in the primitive cell, and didn't keep that symmetry.", "A non-collinear magnetic order, of which none was calculated, is likely to be lower."]}, "run_times": {"this_property": ["The learned potential PET-OMat, first guess at the structure, which DFT may not use (26 atoms): 11 s on 4 vCPUs (Intel Xeon).", "The learned potential PET-OMat, screening and relaxations of candidate slabs, 3 runs (at most 96 atoms): from 68 s (1 face) to 92 s (7 faces) on 16 vCPUs, summing to 3.9 min.", "r²SCAN relaxation in a fixed cell, 4 runs (spin-polarised, cell with vacuum): from 2.6 min (52 atoms, 28 k-points, 7 steps) to 6.7 min (52 atoms, 28 k-points, 15 steps) on 16 vCPUs, summing to 19 min.", "r²SCAN single point, 7 runs (spin-polarised): from 1.7 min (26 atoms, 528 k-points) to 8.8 min (52 atoms, 77 k-points, cell with vacuum) on 16 vCPUs, summing to 27 min.", "Together these used 13 vCPU-hours.", "These runs were for 4 cuts of its faces together."]}}